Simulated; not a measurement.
{"formula": "BaNb2V2O11", "space_group": "R-3m", "property": "spin–orbit splittings at the band edges", "method": {"name": "r²SCAN with spin–orbit coupling", "program": "dft", "known_error": "In our tests on 11 semiconductors with no atom heavier than tellurium, r²SCAN's split-off energies were typically 5% under the measured ones (in Carrier and Wei, arXiv:cond-mat/0403409), while its gaps are usually too narrow, and its spin splittings have had only one test against measurement (Sakano et al., arXiv:1205.3005)."}, "notes": ["The bands, and so the gap, were made self-consistent with spin–orbit coupling, with no atom moved.", "The crystal has an inversion, which with time reversal keeps every level twofold, so no band's spins are split.", "Coordinates of k are in the reciprocal axes of the conventional cell.", "The remaining notes are on the crystal's structure and ground state.", "In our tests on thirteen oxides of pentavalent V, the gap in r²SCAN was from 13% narrower than the measured one to 30% wider, and more often wider."], "structure": {"cell": {"a": 5.556, "c": 28.254}, "sites": [["Ba", "3a", 0, 0, 0], ["Nb", "6c", 0, 0, 0.1306], ["V", "6c", 0, 0, 0.3982], ["O", "6c", 0, 0, 0.3401], ["O", "9d", 0.5, 0, 0.5], ["O", "18h", 0.1616, 0.8384, 0.0831]], "relaxed_in": "r²SCAN", "starting_structure": "a calculated one from the Materials Project"}, "values": {"r²SCAN_gap_without_the_coupling_eV": 2.62, "r²SCAN_gap_with_the_coupling_eV": 2.58, "valence_top_at": "zone-boundary point k = (0, 0, 1.5)", "conduction_bottom_at": "Γ", "valence_spin_splitting_meV": 0, "valence_spin_splitting_coefficient_α_eV_Å": 0, "conduction_spin_splitting_meV": 0, "conduction_spin_splitting_coefficient_α_eV_Å": 0}, "ground_state": {"method": "r²SCAN", "program": "dft", "energy_above_hull_meV_per_atom": 0, "magnetic_order": "none"}, "notes_on_the_results": {"notes": ["Without the coupling, neither edge is a threefold level that lies clear of the other bands, so no split-off energy is given."]}, "run_times": {"this_property": ["r²SCAN+SOC single point with band energies (16 atoms, 32 k-points, with a search for the band edges): 2.1 min on 16 vCPUs (Intel Xeon)."]}}